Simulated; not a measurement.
{"formula": "CuCrP2S6", "space_group": "P2_1/c", "property": "Bader charges", "method": {"name": "r²SCAN+rVV10, with Bader's analysis of the density", "program": "our DFT code", "known_error": "In our tests on over 100 crystals, our DFT code's and VASP's mean charges of an element differed by 0.01 e in the median, and by about 0.3 e at most, in perchlorates, where our DFT code's match a calculation with all the electrons."}, "notes": ["Sites are numbered by element in the order of the structure's list, and are given only where an element's atoms differ by 0.05 e or more.", "A Bader charge is not an oxidation state: in a salt it's usually smaller, and in an alloy it also counts how the atoms share the space.", "Our own script averages the atoms' charges, and gives any maximum of the density on a bond between two like atoms of a non-metal or metalloid to those atoms.", "The remaining notes are on the crystal's structure and ground state.", "A measured crystal that otherwise matches it is reported with a distortion to a lower symmetry, which the calculated one lacks.", "Without a U, the gap in r²SCAN+rVV10 of a compound with moments on an open d shell can be several times too narrow.", "r²SCAN+rVV10 can choose the wrong magnetic order, or give one to a crystal that really has none."], "caution": "The crystal's structure or ground state is in some doubt; see the notes after the results.", "values": {"mean_charges_e": {"Cu": 0.56, "Cr": 1.4, "P": 1.2, "S": -0.72}, "charges_of_unlike_sites_e": {"P1": 1.27, "P2": 1.12, "S1": -0.7, "S2": -0.72, "S3": -0.76, "S4": -0.69, "S5": -0.74, "S6": -0.75}, "mean_basin_volumes_Å3": {"Cu": 14.8, "Cr": 10.2, "P": 11.1, "S": 24.9}}, "structure": {"cell": {"a": 5.936, "b": 10.295, "c": 13.448, "beta": 106.64}, "sites": [["Cu", "4e", 0.1789, 0.2482, 0.1393], ["Cr", "4e", 0.2514, 0.5851, 0.7492], ["P", "4e", 0.2057, 0.5858, 0.1677], ["P", "4e", 0.3115, 0.5786, 0.3359], ["S", "4e", 0.0034, 0.5604, 0.3777], ["S", "4e", 0.0225, 0.5711, 0.8745], ["S", "4e", 0.0228, 0.7477, 0.6298], ["S", "4e", 0.4667, 0.7418, 0.8802], ["S", "4e", 0.4856, 0.5807, 0.6267], ["S", "4e", 0.4903, 0.0719, 0.3695]], "relaxed_in": "r²SCAN+rVV10", "starting_structure": "a measured one from the Crystallography Open Database"}, "ground_state": {"method": "r²SCAN+rVV10", "program": "our DFT code", "energy_above_hull_meV_per_atom": 0, "magnetic_order": "antiferromagnetic", "kind_of_order_is_decided_in_this_method": false}, "notes_on_the_results": {"notes": ["The remaining notes are on the crystal's structure and ground state.", "The crystal's relaxation began in space group Pc with 40 atoms in the primitive cell, and ended within 0.03 Å of the higher symmetry of space group P2_1/c.", "The magnetic order is undecided, since the lowest states are too close to rank with confidence.", "The gap depends on the order: in r²SCAN+rVV10 and on the same k-points, another state, with a net moment of 3.0 μB per formula unit, has a gap that is 0.08 eV narrower."]}, "run_times": {"this_property": ["Our DFT code, r²SCAN+rVV10 single point with Bader charges (40 atoms, 48 k-points, spin-polarised): 3.2 min on 16 vCPUs (AMD EPYC)."]}}